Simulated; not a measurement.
{"formula": "Ta2O5", "space_group": "C2/m", "property": "surface energy and band edges", "of": {"face": "(1 0 0)", "termination": "O, with TaO at 0.49 Å beneath it as cut"}, "method": {"name": "r²SCAN on a slab, with HSE06 for the band edges that are marked so", "program": "dft", "known_error": "In our tests on ten faces, ionisation energies were on average 0.4 eV off in HSE06 and 0.8 in r²SCAN, and up to 1.1 and 1.7 too low (MgO), and seven faces' affinities 0.3 and 0.4 eV off on average, and up to 0.9 and 1.2; the surface energy is untested."}, "notes": ["The band edges are the crystal's own, and leave out the face's states in the gap.", "The cut breaks 13.4 Ta–O (2.20 Å) bonds per nm², for the two new faces together.", "The slab is bare and stoichiometric. A learned potential (PET-OMat) chose its cut and starting positions, from which r²SCAN relaxed it, with its middle held. A reconstruction may have been missed.", "The values leave out spin–orbit coupling.", "The remaining notes are on the crystal's structure and ground state.", "The gap in r²SCAN is typically 20 to 30% too narrow, by our tests."], "caution": "The crystal's structure or ground state is in some doubt; see the notes after the results.", "structure": {"cell": {"a": 12.996, "b": 3.836, "c": 3.879, "beta": 90.36}, "sites": [["Ta", "4i", 0.1459, 0, 0.0296], ["O", "2a", 0, 0, 0], ["O", "4i", 0.1491, 0, 0.5081], ["O", "4i", 0.3148, 0, 0.9983]], "relaxed_in": "r²SCAN", "starting_structure": "a calculated one from the Open Quantum Materials Database", "slab": {"atoms": 21, "thickness_A": 19.5, "surface_cell": {"a": 3.84, "b": 3.88, "gamma": 90.0}}}, "values": {"surface_energy_J_per_m2": 0.83, "ionisation_energy_eV": 7.18, "electron_affinity_eV": 4.34, "ionisation_energy_hse06_eV": 7.95, "electron_affinity_hse06_eV": 4.12, "gap_at_face_eV": 1.52, "filled_surface_states_above_valence_top_eV": 1.32, "tensile_surface_stress_averaged_over_directions_N_per_m": 4.5, "outer_atoms_move_out_from_slab_middle_A": {"O": -0.16}}, "measured": ["Measured on Ta2O5 (phase not stated): electron affinity 3.2 eV.", "Measured on Ta2O5 (phase not stated): electron affinity 3.3 eV."], "ground_state": {"method": "r²SCAN", "program": "dft", "energy_above_hull_meV_per_atom": 14, "magnetic_order": "none"}, "notes_on_the_results": {"notes": ["The remaining notes are on the crystal's structure and ground state.", "The crystal lies 14 meV per atom above another structure of this formula, one built by analogy with a form of Nb₂O₅, in space group C2/c."]}, "run_times": {"this_property": ["The learned potential PET-OMat, first guess at the structure, which DFT may not use (7 atoms): 11 s on 4 vCPUs (AMD EPYC).", "The learned potential PET-OMat, screening and relaxations of candidate slabs, 3 runs (at most 128 atoms): from 41 s (1 face) to 2.9 min (15 faces) on 16 vCPUs, summing to 4.4 min.", "r²SCAN relaxation in a fixed cell, 6 runs (cell with vacuum): from 5 s (14 atoms, 25 k-points, 4 steps) to 52 s (56 atoms, 9 k-points, 9 steps) on 16 vCPUs (AMD EPYC), summing to 2.6 min.", "r²SCAN single point, 4 runs (12 k-points, cell with vacuum): from 18 s (35 atoms) to 45 s (56 atoms) on 16 vCPUs, summing to 1.8 min.", "r²SCAN single point, 8 runs: from 8 s (7 atoms, 132 k-points) to 24 s (35 atoms, 6 k-points, cell with vacuum) on 4 vCPUs (AMD EPYC), summing to 1.8 min.", "r²SCAN single point with band energies, 3 runs (cell with vacuum): from 11 s (21 atoms, 36 k-points, bands at 39 k-points) to 50 s (63 atoms, 12 k-points, bands at 26 k-points) on 16 vCPUs (AMD EPYC), summing to 1.7 min.", "r²SCAN single point with band energies, 2 runs (7 atoms, bands at 1 k-point): 5 s (72 k-points) and 7 s (100 k-points) on 4 vCPUs (AMD EPYC).", "HSE06 single point with band energies (7 atoms, 100 k-points, bands at 4 k-points): 13 s on 16 vCPUs (AMD EPYC).", "HSE06 single point, 3 runs (cell with vacuum): from 46 s (14 atoms, 16 k-points) to 6.7 min (35 atoms, 6 k-points) on 16 vCPUs (AMD EPYC), summing to 11 min.", "Together these used 5.9 vCPU-hours.", "These runs were for 3 cuts of its faces together."]}}